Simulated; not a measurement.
{"formula": "RbKGeSeS2", "space_group": "C2/m", "property": "orbital make-up of the electronic states", "method": {"name": "r²SCAN+rVV10, with Löwdin's projections of the states", "program": "our DFT code", "known_error": "In our tests on 61 crystals, our DFT code and VASP agreed within 0.05 eV on a centre and 1 point on a share nine times in ten, but another choice of orbitals often changes a share by 10 to 60% of itself, and typically moves a centre by 0.1 eV, or by 0.3 for an early metal's d and 0.7 for a metal's p."}, "notes": ["Our DFT code projects the states on free atoms' orbitals, made orthogonal by Löwdin's method, and our own script averages over energy, so counts and shares are approximate.", "A shell's centre is the mean energy of the middle 80% of its filled states, over all its element's atoms, and its marks are the means around their 10% and 90% points. Its count includes its share of the bonds, so a formally empty shell has one too.", "Energies are from the valence-band top, and states are counted down to −17 eV. A shell may have gaps between its marks, so its centre is a mean and needn't be a level. Weight in a distant band can pull a mark far out, and the centre too.", "The shares of the highest filled and the lowest empty state are means over any states that are degenerate with them. Those within 0.3 eV can differ, since a flatter band nearby can outweigh that state.", "The rest of the states lies in shells that aren't named, such as most elements' outer s, or in no orbital, as between the atoms. Most metals' empty p shells aren't projected on, so their neighbours' counts and shares take in part of that weight.", "These states are calculated without spin–orbit coupling, which would split Rb 4p and Se 4p.", "The remaining notes are on the crystal's structure and ground state.", "The gap in r²SCAN+rVV10 is typically 20 to 30% too narrow, by our tests."], "values": {"filled_shells": {"Rb 4p": {"electrons_per_atom": 6.0, "centre_eV": -10.15, "lower_mark_eV": -10.2, "upper_mark_eV": -10.1}, "K 3p": {"electrons_per_atom": 6.0, "centre_eV": -12.93, "lower_mark_eV": -13.1, "upper_mark_eV": -12.6}, "Ge 4s": {"electrons_per_atom": 1.2, "centre_eV": -9.58, "lower_mark_eV": -14.3, "upper_mark_eV": -6.3}, "Ge 4p": {"electrons_per_atom": 2.2, "centre_eV": null, "lower_mark_eV": null, "upper_mark_eV": -2.4}, "Se 4p": {"electrons_per_atom": 4.8, "centre_eV": -1.01, "lower_mark_eV": -3.7, "upper_mark_eV": -0.2}, "S 3p": {"electrons_per_atom": 4.8, "centre_eV": -1.89, "lower_mark_eV": -5.1, "upper_mark_eV": -0.5}}, "shares_within_0.3_eV_of_the_valence_band_top_percent": {"Se 4p": 73, "S 3p": 24, "the rest": 2}, "shares_within_0.3_eV_of_the_conduction_band_bottom_percent": {"S 3p": 33, "Ge 4s": 29, "Ge 4p": 10, "Se 4p": 10, "the rest": 18}, "shares_of_the_highest_filled_state_percent": {"Se 4p": 85, "S 3p": 14, "the rest": 1}, "shares_of_the_lowest_empty_state_percent": {"S 3p": 30, "Ge 4s": 29, "Ge 4p": 11, "Se 4p": 8, "the rest": 22}}, "structure": {"cell": {"a": 13.35, "b": 6.808, "c": 9.718, "beta": 126.37}, "sites": [["Rb", "4i", 0.207, 0, 0.8313], ["K", "4i", 0.4206, 0, 0.6338], ["Ge", "4i", 0.1224, 0, 0.1874], ["Se", "4i", 0.1136, 0, 0.4159], ["S", "4g", 0, 0.2473, 0], ["S", "4i", 0.3026, 0, 0.2361]], "relaxed_in": "r²SCAN+rVV10", "starting_structure": "a calculated one from the Open Quantum Materials Database"}, "ground_state": {"method": "r²SCAN+rVV10", "program": "our DFT code", "energy_above_hull_meV_per_atom": 0, "magnetic_order": "none"}, "notes_on_the_results": {"notes": ["Part of Ge 4p lies far down, among the s bands, which pull its lower mark down to −12.4 eV, and can pull its centre too, which comes out at −5.77 eV, so neither is given as a value.", "The highest energy at which Rb 4p holds most of the states is −9.99 eV, and the next band begins 2.60 eV above that. The highest energy at which K 3p holds most of the states is −12.84 eV, and the next band begins 0.20 eV above that."]}, "run_times": {"this_property": ["Our DFT code, r²SCAN+rVV10 single point with density of states (12 atoms, 5×5×5 k-mesh, 10×10×10 k-mesh for the density of states): 32 s on 16 vCPUs (AMD EPYC)."]}}